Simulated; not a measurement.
{"formula": "Sc6Ni5Rh", "space_group": "Cmmm", "property": "relaxed structure and formation energy", "method": {"name": "r²SCAN", "program": "dft", "known_error": "On alloys and other crystals with few anions or none in our tests, it missed measured formation enthalpies by 0.05 eV per atom and volumes by 1.5% on average. Its competing phases and elements may have used any of our builds. Put on one zero, their energies agreed within 0.13 meV per atom in nine of ten, but about one magnetic run in fifty ended in another state."}, "notes": ["A learned potential took the relaxation's first steps, and DFT finished it. No distortion of lower symmetry was looked for, except any that an order of spins or orbitals brings, so the crystal may be unstable against one.", "The hull is built from a list of measured and predicted phases of these elements, in the same method. Most of those were relaxed by a learned potential and then loosely by DFT, which in a few left the potential's cell as it was.", "In our tests the cohesive energies of 22 transition metals missed by 0.4 eV per atom on average, and a compound carries its elements' errors in proportion.", "The states at the Fermi level are averaged over about 0.1 eV.", "A label such as Sc1 counts that element's sites, in the structure's order.", "The formation energy is relative to hcp Sc (ferromagnetic in r²SCAN, unlike the real metal; the moments lower that metal by about 40 meV per Sc atom), ferromagnetic fcc Ni and fcc Rh.", "Our list of phases has no other structure of this formula, so none was compared."], "structure": {"cell": {"a": 4.47, "b": 13.412, "c": 6.315}, "sites": [["Sc", "4k", 0, 0, 0.2472], ["Sc", "8n", 0, 0.3321, 0.2486], ["Ni", "2b", 0.5, 0, 0], ["Ni", "4i", 0, 0.1655, 0], ["Ni", "4j", 0, 0.1663, 0.5], ["Rh", "2c", 0.5, 0, 0.5]], "relaxed_in": "r²SCAN", "before_relaxation": {"source": "a calculated one from the Alexandria database", "space_group": "Cmmm", "cell": {"a": 4.519, "b": 13.549, "c": 6.32}, "sites": [["Sc", "4k", 0, 0, 0.2478], ["Sc", "8n", 0, 0.3325, 0.2493], ["Ni", "2b", 0.5, 0, 0], ["Ni", "4i", 0, 0.1659, 0], ["Ni", "4j", 0, 0.1663, 0.5], ["Rh", "2c", 0.5, 0, 0.5]]}}, "values": {"formation_energy_eV_per_atom": -0.559, "energy_above_hull_meV_per_atom": 8, "cohesive_energy_eV_per_atom": 4.97, "band_gap_eV": 0.0, "states_at_fermi_level_per_eV_per_atom": 0.63, "unenhanced_sommerfeld_coefficient_mJ_per_K2_per_mol_of_atoms": 1.49, "density_g_per_cm3": 5.84, "volume_Å3_per_atom": 15.77, "magnetic_order": "none", "dimensions_of_bonding": 3, "is_polar": false, "nearest_neighbours_Å": {"Sc–Ni": 2.71, "Sc–Rh": 2.75}, "neighbours": {"Sc1": "6 Ni (2 at 2.71, 2 at 2.73 and 2 at 2.74 Å), 2 Rh at 2.75 Å and 6 Sc (1 at 3.12, 4 at 3.17 and 1 at 3.19 Å)", "Sc2": "7 Ni (4 at 2.73, 2 at 2.74 and 1 at 2.75 Å), 1 Rh at 2.76 Å and 6 Sc (3 at 3.14, 2 at 3.17 and 1 at 3.18 Å)", "Ni1": "8 Sc (4 at 2.73 and 4 at 2.75 Å), 4 Ni at 3.15 Å and 2 Rh at 3.16 Å", "Ni2": "8 Sc (2 at 2.71 and 6 at 2.73 Å) and 6 Ni (2 at 3.15, 2 at 3.16 and 2 at 3.18 Å)", "Ni3": "8 Sc (2 at 2.73 and 6 at 2.74 Å), 2 Rh at 3.16 Å and 4 Ni (2 at 3.16 and 2 at 3.17 Å)", "Rh": "8 Sc (4 at 2.75 and 4 at 2.76 Å) and 6 Ni at 3.16 Å"}, "lowest_mixture_of_other_formulas": [{"formula": "ScNi", "space_group": "Pm-3m", "share_of_atoms": 0.833, "formation_energy_eV_per_atom": -0.466, "structure_is_from": "the Materials Project"}, {"formula": "ScRh", "space_group": "Pm-3m", "share_of_atoms": 0.167, "formation_energy_eV_per_atom": -1.075, "structure_is_from": "the Materials Project"}], "energy_above_that_mixture_meV_per_atom": 8}, "notes_on_the_results": {"notes": ["The relaxed crystal is itself among the listed phases, one from Alexandria.", "No lower state came from starting with parallel or opposed spins."]}, "run_times": {"relaxation_and_ground_state": ["The learned potential PET-OMat, first guess at the structure, which DFT may not use (12 atoms): 8 s on 4 vCPUs (AMD EPYC).", "r²SCAN single point, 10 runs (12 atoms): from 12 s (162 k-points, light settings) to 40 s (162 k-points, spin-polarised, light settings) on 4 vCPUs (AMD EPYC), summing to 4.3 min.", "r²SCAN single point (12 atoms, 480 k-points): 12 s on 16 vCPUs (AMD EPYC).", "r²SCAN relaxation, 2 runs (12 atoms, 5 steps): 13 s (192 k-points) and 22 s (480 k-points) on 16 vCPUs (AMD EPYC).", "r²SCAN single point with band energies (12 atoms, 216 k-points, bands at 214 k-points): 13 s on 16 vCPUs (AMD EPYC).", "Together these used 34 vCPU-minutes."]}}